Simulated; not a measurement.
{"formula": "YSc5Ir6", "space_group": "Cmmm", "property": "orbital make-up of the electronic states", "method": {"name": "r²SCAN, with Löwdin's projections of the states", "program": "our DFT code", "known_error": "In our tests on 61 crystals, our DFT code and VASP agreed within 0.05 eV on a centre and 1 point on a share nine times in ten, but another choice of orbitals often changes a share by 10 to 60% of itself, and typically moves a centre by 0.1 eV, or by 0.3 for an early metal's d and 0.7 for a metal's p."}, "notes": ["Our DFT code projects the states on free atoms' orbitals, made orthogonal by Löwdin's method, and our own script averages over energy, so counts and shares are approximate.", "A shell's centre is the mean energy of the middle 80% of its filled states, over all its element's atoms, and its marks are the means around their 10% and 90% points. Its count includes its share of the bonds, so a formally empty shell has one too.", "Energies are from the Fermi level, and states are counted down to −12 eV, or −17 for Y 4d and Sc 3d. A shell may have gaps between its marks, so its centre is a mean and needn't be a level. Weight in a distant band can pull a mark far out, and the centre too.", "Densities of states are of both spins, and are converged to about 5%, except beside narrow peaks and in dips. Those at the Fermi level are averaged over about 0.1 eV, so beside a steep edge they take in its tail.", "The rest of the states lies in shells that aren't named, such as most elements' outer s, or in no orbital, as between the atoms. Most metals' empty p shells aren't projected on, so their neighbours' counts and shares take in part of that weight.", "The d shells of Y and Sc are wide enough to take in part of the neighbours' states, so their weight in the filled states and at the Fermi level can be too high.", "These states are calculated without spin–orbit coupling, which would split Ir 5d."], "values": {"filled_shells": {"Y 4d": {"electrons_per_atom": 2.3, "centre_eV": -3.26, "lower_mark_eV": -5.1, "upper_mark_eV": -1.1}, "Sc 3d": {"electrons_per_atom": 1.8, "centre_eV": -2.99, "lower_mark_eV": -4.8, "upper_mark_eV": -1.0}, "Ir 5d": {"electrons_per_atom": 8.1, "centre_eV": -3.04, "lower_mark_eV": -4.4, "upper_mark_eV": -1.7}}, "states_at_the_fermi_level_per_eV_per_atom": 0.27, "mean_states_per_eV_per_atom_in_ranges_from_the_fermi_level": {"−1.5 to 0 eV": 0.35, "−0.3 to 0 eV": 0.19, "0 to 0.3 eV": 0.3, "0 to 1.5 eV": 0.64}, "shares_at_the_fermi_level_percent": {"Ir 5d": 61, "Sc 3d": 16, "Y 4d": 3, "the rest": 21}, "states_at_the_fermi_level_per_eV_per_atom_of_its_element": {"Y 4d": 0.099, "Sc 3d": 0.099, "Ir 5d": 0.32}}, "structure": {"cell": {"a": 4.548, "b": 13.655, "c": 6.624}, "sites": [["Y", "2a", 0, 0, 0], ["Sc", "2d", 0, 0, 0.5], ["Sc", "4i", 0, 0.3313, 0], ["Sc", "4j", 0, 0.3329, 0.5], ["Ir", "4l", 0, 0.5, 0.2607], ["Ir", "8n", 0, 0.1697, 0.2552]], "relaxed_in": "r²SCAN", "starting_structure": "a calculated one from the Alexandria database"}, "ground_state": {"method": "r²SCAN", "program": "our DFT code", "energy_above_hull_meV_per_atom": 30, "magnetic_order": "none"}, "notes_on_the_results": {"notes": ["Within 1.5 eV of the Fermi level the density of states, per eV and atom and averaged over about 0.1 eV, is highest (0.94) at the upper end of that range. Within 1.5 eV of the Fermi level it is lowest (0.17) at −0.25 eV."]}, "run_times": {"this_property": ["Our DFT code, r²SCAN single point with density of states (12 atoms, 384 k-points, 2,250-point k-mesh for the density of states): 24 s on 16 vCPUs (AMD EPYC)."]}}